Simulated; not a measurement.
{"formula": "CaAg2InF8", "space_group": "P2/m", "property": "magnetic ground state among collinear orders", "method": {"name": "r²SCAN", "program": "dft", "known_error": "On oxides and halides that come out as metals without a U in our tests, it told rightly whether a magnet has a net moment or is an antiferromagnet in 25 of 44, and gave moments to 32 of 38 that have no magnetic order. Its competing phases and elements may have used one too. Put on one zero, their energies agreed within 0.13 meV per atom in nine of ten, but about one magnetic run in fifty ended in another state."}, "notes": ["The moments are spins alone, and a site's is that within a sphere whose radius is about 0.4 of its atom's shortest bond.", "A label such as F1 counts that element's sites, in the structure's order.", "Without a U, r²SCAN can turn an insulating oxide or halide with moments into a metal.", "r²SCAN can give a metal moments that are too large, or that the real one lacks, and can choose the wrong order."], "caution": "Some of these results are doubtful; see the notes after them.", "values": {"magnetic_order": "ferromagnetic", "kind_of_order_is_decided_in_this_method": false, "net_moment_μB_per_formula_unit": 1.0, "magnetisation_T": 0.073, "site_moments_μB": {"Ag": 0.33, "F1": 0.05, "F2": 0.09}, "spin_polarisation_at_fermi_level_percent": -100, "whole_band_gap_of_the_insulating_spin_eV": 3.13, "list_of_orders": [{"order": "parallel spins", "energy_meV_per_magnetic_atom": 0}, {"order": "spins opposed in none of the Ag–Ag pairs at 3.71 Å, all at 3.92 Å and none at 5.51 Å", "energy_meV_per_magnetic_atom": 0.5}, {"order": "spins opposed in none of the Ag–Ag pairs at 3.71 Å, none at 3.92 Å and all at 5.51 Å", "energy_meV_per_magnetic_atom": 0.6}, {"order": "spins opposed in none of the Ag–Ag pairs at 3.71 Å, all at 3.92 Å and all at 5.51 Å", "energy_meV_per_magnetic_atom": 0.9}, {"order": "spins opposed in all of the Ag–Ag pairs at 3.71 Å, none at 3.92 Å and all at 5.51 Å", "energy_meV_per_magnetic_atom": 41}]}, "structure": {"cell": {"a": 5.508, "b": 3.916, "c": 7.415, "beta": 92.96}, "sites": [["Ag", "2m", 0.4986, 0, 0.7496], ["Ca", "1b", 0, 0.5, 0], ["In", "1f", 0, 0.5, 0.5], ["F", "2m", 0.2227, 0, 0.5126], ["F", "2m", 0.2465, 0, 0.0111], ["F", "2n", 0.2255, 0.5, 0.7415], ["F", "2n", 0.2329, 0.5, 0.28]], "relaxed_in": "r²SCAN", "starting_structure": "a calculated one from the Alexandria database"}, "ground_state": {"method": "r²SCAN", "program": "dft", "energy_above_hull_meV_per_atom": 42}, "notes_on_the_results": {"notes": ["By their coarse meshes of k-points, the list's energies can be several meV off.", "The polarisation is averaged over about 0.1 eV, and is negative since it favours the minority spin.", "The crystal's relaxation began in space group P-1 with 12 atoms in the primitive cell, and ended within 0.03 Å of the higher symmetry of space group P2/m.", "The magnetic order is undecided, since the lowest states are too close to rank with confidence. One of them has opposed spins and no net moment, and the values are for another.", "This is the lowest state found from 18 collinear starts. The list's distances and energies, per Ag, are from rougher runs with fewer k-points, on the structure relaxed from parallel spins. With the two compared states relaxed and with the full k-points, the best other state lies 0.5 meV per Ag higher. The list leaves out further states, from +1.9 up.", "The ground state's Fermi level lies about 0.2 eV below a gap of about 2.3 eV, with 1 hole between them for every 12 atoms. It is a half-metal, with its gap in the majority spin."]}}